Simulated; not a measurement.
{"formula": "Ti4CBi2N", "space_group": "P-3m1", "property": "electric field gradients and quadrupole couplings", "method": {"name": "r²SCAN", "program": "dft", "known_error": "In our tests on 74 crystals, 83 quadrupole couplings of various elements lay typically 10% from the measured ones, and within 25% four times in five, though small ones can be far off."}, "notes": ["The gradients are for atoms at rest. Vzz is the tensor's principal value of largest size. A coupling is the size of eQVzz/h, for the isotope's tabulated quadrupole moment Q (Stone, IAEA, INDC(NDS)-0833, 2021, and for Bi arXiv:2503.19488). A site's number counts its element's sites in the structure's order. The gradients are calculated with harder PAW data than usual, which can change the gradients at elements other than Bi by about a tenth.", "Spin–orbit coupling is left out, which can move the gradients at and beside Bi. In our tests it moved some heavy elements' by next to nothing, and Bi's in Bi₂Se₃ by over half."], "caution": "Some of these results are doubtful; see the notes after them.", "values": {"sites": {"Ti1": {"Vzz_1e21_V_per_m2": 2.61, "asymmetry": 0.0, "isotope": "49Ti", "quadrupole_coupling_size_MHz": 15.6, "highest_NQR_line_MHz": 3.35}, "Ti2": {"Vzz_1e21_V_per_m2": 2.24, "asymmetry": 0.0, "isotope": "49Ti", "quadrupole_coupling_size_MHz": 13.4, "highest_NQR_line_MHz": 2.87}, "C": {"Vzz_1e21_V_per_m2": 0.27, "asymmetry": 0.0}, "Bi": {"Vzz_1e21_V_per_m2": -59.7, "asymmetry": 0.0, "Vzz_axis": "along c", "isotope": "209Bi", "quadrupole_coupling_size_MHz": 609, "highest_NQR_line_MHz": 101}, "N": {"Vzz_1e21_V_per_m2": -0.48, "asymmetry": 0.0, "isotope": "14N", "quadrupole_coupling_size_MHz": 0.238, "highest_NQR_line_MHz": 0.179}}}, "structure": {"cell": {"a": 3.294, "c": 13.321}, "sites": [["Ti", "2d", "1/3", "2/3", 0.0777], ["Ti", "2d", "1/3", "2/3", 0.4282], ["C", "1a", 0, 0, 0], ["Bi", "2d", "1/3", "2/3", 0.7463], ["N", "1b", 0, 0, 0.5]], "relaxed_in": "r²SCAN", "starting_structure": "a calculated one from the Open Quantum Materials Database"}, "ground_state": {"method": "r²SCAN", "program": "dft", "energy_above_hull_meV_per_atom": 102, "magnetic_order": "none", "kind_of_order_is_decided_in_this_method": false}, "notes_on_the_results": {"notes": ["By Löwdin's projections, Bi's p orbital along the axis of Vzz holds 1.40 electrons, and the two across it 1.08 each on average. These counts move charge from anions to cations, so they compare only between sites with like neighbours, and to about 0.03 electron. In our tests such counts followed large changes of a gradient, but not always those of about 10%.", "At Ti1, Ti2, C and N, a coarser mesh of k-points may change the gradient by up to a quarter, or by 0.04 × 10²¹ V/m² where it is small.", "The remaining notes are on the crystal's structure and ground state.", "The magnetic order is undecided, since the lowest states are too close to rank with confidence."]}, "run_times": {"this_property": ["r²SCAN single point with electric field gradients, 2 runs (8 atoms, 800 eV cutoff): 23 s (1,805 k-points) and 47 s (4,375 k-points) on 16 vCPUs.", "r²SCAN single point (8 atoms, 900 k-points): 12 s on 4 vCPUs (AMD EPYC).", "Together these used 19 vCPU-minutes."]}}